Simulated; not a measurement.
{"material": "Pmn2₁ WTe₂(001) on Cmcm CaTi₂O₄(010)", "family": "joints between two conductors", "design": {"substrate": "CaTi2O4", "film": "WTe2", "fit": 1}, "method": "One abrupt interface between two stoichiometric slabs in vacuum, at 0 K, with the film strained to the substrate. Indices are on the axes of each space group's standard setting. Each crystal was relaxed beforehand in r²SCAN+rVV10 in VASP. The learned potential PET-MAD ranked its faces and endings, and with D3 chose the arrangement, and but for magnetic metals and some other magnets set the film's thinning and inner displacements and each slab's far face, which DFT holds as they are. r²SCAN+rVV10 in our DFT code (PAW, 480 eV, dipole correction) relaxed up to 6 Å on each side of the interface, and the same atoms of each slab alone, for up to three pairs of endings. The values are those of the pair with the highest work of separation less the cost of its two cuts, which is the potential's less what the bare slabs gain in DFT.", "check_against_measurements": {"summary": "The works were compared with published values for 30 pairs. The 6 pairs of solid elements, whose values rest on estimated surface energies, were 0.27 J/m² off (root mean square), but the 24 of a metal on a carbide, nitride or boride, mostly measured as liquid drops and then raised by 28% (the median by which the solid metals' calculated surface energies exceed their liquids' measured surface tensions), were 1.3 J/m² too high on average, and their differences hardly beat predicting none (1.15 against 1.26 J/m²). The work functions of 41 faces, nearly all of elements, were 0.31 eV off, and 0.11 eV too low on average. Works between other compounds, and the distance, are unchecked. About a fifth of the library was added after this comparison: most of its magnets, ordered alloys and semimetals, every crystal of over 24 atoms, and those with Pr, Nd or a noble gas.", "properties": {"work of separation": {"bar": "missed, with an error in a change of 1.18 J/m², against a bar of 0.45 and 1.44 for predicting no change", "least_change_taken_as_resolved": "1.45 J/m²"}, "contact potential": {"bar": "missed, with an error in a change of 0.41 eV, against a bar of 0.30 and 0.82 for predicting no change", "least_change_taken_as_resolved": "0.45 eV"}}}, "warnings": ["Nothing tests how far the two crystals would react in time, or whether this interface could be grown. Other faces, endings or oxygen contents can give very different values."], "caution": "Some of these results are doubtful; see the notes after them.", "substrate": {"formula": "CaTi2O4", "space_group": "Cmcm", "lattice_lengths_A": [3.07, 9.7, 10.027], "face": "(010)", "cells_in_the_ending": 1, "outer_planes_before_relaxing": "O, O at 0.6 Å, CaTi₂ at 1.2 Å, O₂ at 2.3 Å (the cut goes through a plane of O₂, and leaves it partly filled, with O)", "on_the_relaxed_bare_face": "each element's outermost atom lies at a depth of 0.0 Å for O, 0.8 Å for Ti and 0.9 Å for Ca", "bare_work_function_eV": 4.02}, "film": {"formula": "WTe2", "space_group": "Pmn2_1", "lattice_lengths_A": [3.497, 6.279, 14.387], "face": "(001)", "cells_in_the_ending": 1, "outer_planes_before_relaxing": "Te, Te at 0.6 Å, W₂ at 2.1 Å", "on_the_relaxed_bare_face": "each element's outermost atom lies at a depth of 0.0 Å for Te and 2.0 Å for W", "note": "The lattice lengths are the unstrained crystal's, and the bare levels the strained film's.", "bare_work_function_eV": 4.34}, "fit": "3 cells of WTe₂(001) on 2 of CaTi₂O₄(010), with [010] along [100], in 61.6 Å² and 120 atoms; the film is strained by −2.2% and −4.4% in the plane and +4.1% along its normal", "values": {"work_of_separation_J_per_m2": 0.77, "shortest_distance_across_A": 2.71, "contact_potential_eV": 0.32}, "standard_errors": {}, "definitions": {"work_of_separation_J_per_m2": "The energy to part the interface into two relaxed slabs, with the film still strained.", "shortest_distance_across_A": "The shortest distance between an atom of the substrate and one of the film.", "contact_potential_eV": "The film's work function less the substrate's, on the bare faces that join."}, "search": ["the learned potential PET-MAD, with D3's dispersion, relaxed 32 placings of 3 pairs of endings, and has a work of separation of 0.87 J/m² for this one", "CaTi₂O₄ ends, before relaxing and in one cell of its face, in O, O at 0.6 Å, CaTi₂ at 1.2 Å, O₂ at 2.3 Å (the cut goes through a plane of O₂, and leaves it partly filled, with O)", "WTe₂ ends, before relaxing and in one cell of its face, in Te, Te at 0.6 Å, W₂ at 2.1 Å"], "other_endings": ["in the same DFT with CaTi₂O₄ ending in O₂, CaTi₂ at 1.1 Å, O at 1.7 Å, O₂ at 2.3 Å, which ranks 0.33 J/m² behind: contact potential +0.85 eV and work of separation 0.44 J/m², with a bare work function of 3.49 eV for CaTi₂O₄ and Te–Ca nearest across (its joined cell's furthest atom, of Ca, moved 0.31 Å)", "in the same DFT with CaTi₂O₄ ending in O₂, O at 0.6 Å, CaTi₂ at 1.2 Å, O₂ at 2.3 Å, which ranks 0.39 J/m² behind: contact potential +0.83 eV and work of separation 0.43 J/m², with a bare work function of 3.51 eV for CaTi₂O₄ and Te–O nearest across (its joined cell's furthest atom, of O, moved 0.36 Å)"], "bonding": "shortest distance across 2.71 Å (Te–Ti, the film's atom first); contacts within 1.17 times their covalent radii and 0.7 Å of both atoms' shortest: Te–Ti 3.2 per nm² at 2.71–2.78 Å, Te–Ca 1.6 per nm² at 3.06 Å", "structure": {"cell_A": [[6.14, 0.0, 0.0], [0.0, 10.027, 0.0], [0.0, 0.0, 43.2]], "symbols": "O O Ca Ti Ti O O O O Ti Ti Ca O O O O Ca Ti Ti O O O O Ti Ti Ca O O O O Ca Ti Ti O O O O Ti Ti Ca O O O O Ca Ti Ti O O O O Ti Ti Ca O O O O Ca Ti Ti O O O O Ti Ti Ca O O O O Ca Ti Ti O O O O Ti Ti Ca O O Te Te W W Te Te Te Te W W Te Te Te Te W W Te Te Te Te W W Te Te Te Te W W Te Te Te Te W W Te Te", "substrate_atoms": 84, "positions_from_the_learned_potential_A": [[1.53, 4.91, 7.57], [6.14, 7.47, 8.13], [1.54, 2.57, 8.46], [6.13, 5.62, 8.43], [0.0, 9.24, 8.54], [6.14, 1.11, 9.53], [0.0, 3.9, 9.58], [1.53, 8.97, 9.97], [1.54, 6.04, 9.94], [1.54, 4.37, 10.95], [1.53, 0.66, 10.9], [3.07, 7.47, 10.98], [1.53, 2.51, 11.58], [0.0, 5.01, 12.17], [6.14, 0.04, 12.16], [1.53, 7.52, 12.76], [0.0, 2.51, 13.33], [1.54, 5.66, 13.36], [1.54, 9.38, 13.36], [1.54, 1.07, 14.42], [1.54, 3.94, 14.42], [0.0, 8.96, 14.74], [0.0, 6.08, 14.74], [0.0, 4.37, 15.8], [0.0, 0.64, 15.8], [1.54, 7.52, 15.83], [3.08, 2.5, 16.41], [1.54, 5.05, 17.01], [1.53, 10.0, 16.98], [6.13, 7.51, 17.58], [1.55, 2.46, 18.18], [0.0, 5.68, 18.25], [6.12, 9.38, 18.19], [3.09, 1.02, 19.17], [3.1, 3.98, 19.21], [1.53, 8.91, 19.57], [1.57, 6.13, 19.62], [1.56, 4.24, 20.56], [1.46, 0.61, 20.68], [3.02, 7.57, 20.87], [1.55, 2.44, 20.87], [6.06, 9.99, 21.51], [4.6, 4.91, 7.57], [3.07, 7.47, 8.13], [4.61, 2.57, 8.46], [3.06, 5.62, 8.43], [3.07, 9.24, 8.54], [3.07, 1.11, 9.53], [3.07, 3.9, 9.58], [4.6, 8.97, 9.97], [4.61, 6.04, 9.94], [4.61, 4.37, 10.95], [4.6, 0.66, 10.9], [0.0, 7.47, 10.98], [4.6, 2.51, 11.58], [3.07, 5.01, 12.17], [3.07, 0.04, 12.16], [4.6, 7.52, 12.76], [3.07, 2.51, 13.33], [4.61, 5.66, 13.36], [4.61, 9.38, 13.36], [4.61, 1.07, 14.42], [4.61, 3.94, 14.42], [3.07, 8.96, 14.74], [3.07, 6.08, 14.74], [3.07, 4.37, 15.8], [3.07, 0.64, 15.8], [4.61, 7.52, 15.83], [6.14, 2.51, 16.41], [4.61, 5.05, 17.01], [4.6, 9.98, 16.96], [3.07, 7.51, 17.55], [4.61, 2.51, 18.2], [3.09, 5.69, 18.29], [3.06, 9.35, 18.22], [6.13, 1.02, 19.15], [0.01, 3.98, 19.22], [4.55, 8.91, 19.58], [4.58, 6.12, 19.7], [4.69, 4.27, 20.72], [4.5, 0.63, 20.7], [6.11, 7.63, 20.68], [4.6, 2.45, 20.98], [2.99, 9.94, 21.55], [3.06, 1.98, 35.63], [6.11, 0.31, 35.06], [3.71, 0.31, 33.62], [1.5, 1.98, 33.41], [5.23, 1.98, 31.98], [2.16, 0.31, 31.39], [5.8, 0.32, 28.12], [2.78, 2.01, 27.58], [5.21, 2.12, 26.17], [1.28, 0.27, 25.98], [3.75, 0.32, 24.64], [0.71, 2.07, 24.05], [3.06, 5.32, 35.63], [6.11, 3.66, 35.06], [3.71, 3.65, 33.62], [1.5, 5.33, 33.41], [5.23, 5.32, 31.98], [2.16, 3.65, 31.39], [5.87, 3.66, 28.25], [2.84, 5.32, 27.75], [5.27, 5.34, 26.23], [1.29, 3.82, 26.04], [3.68, 3.76, 24.52], [0.27, 5.26, 22.62], [3.06, 8.67, 35.63], [6.11, 7.0, 35.06], [3.71, 7.0, 33.62], [1.5, 8.67, 33.41], [5.23, 8.66, 31.98], [2.16, 6.99, 31.39], [5.84, 7.0, 28.28], [2.79, 8.65, 27.65], [5.19, 8.54, 26.18], [1.29, 6.87, 26.1], [3.66, 6.9, 24.54], [0.7, 8.5, 24.05]], "relaxed_positions_A": [[1.53, 4.91, 7.57], [6.14, 7.47, 8.13], [1.54, 2.57, 8.46], [6.13, 5.62, 8.43], [0.0, 9.24, 8.54], [6.14, 1.11, 9.53], [0.0, 3.9, 9.58], [1.53, 8.97, 9.97], [1.54, 6.04, 9.94], [1.54, 4.37, 10.95], [1.53, 0.66, 10.9], [3.07, 7.47, 10.98], [1.53, 2.51, 11.58], [0.0, 5.01, 12.17], [6.14, 0.04, 12.16], [1.53, 7.52, 12.76], [0.0, 2.51, 13.33], [1.54, 5.66, 13.36], [1.54, 9.38, 13.36], [1.54, 1.07, 14.42], [1.54, 3.94, 14.42], [0.0, 8.96, 14.74], [0.0, 6.08, 14.74], [0.0, 4.37, 15.8], [0.0, 0.64, 15.8], [1.54, 7.52, 15.83], [3.07, 2.51, 16.4], [1.54, 5.07, 16.98], [1.54, 9.98, 16.96], [6.14, 7.51, 17.59], [1.54, 2.5, 18.2], [0.0, 5.64, 18.24], [6.14, 9.38, 18.17], [3.07, 1.02, 19.18], [3.09, 3.96, 19.18], [1.55, 8.93, 19.55], [1.58, 6.11, 19.6], [1.63, 4.28, 20.64], [1.51, 0.63, 20.7], [3.06, 7.56, 20.78], [1.56, 2.45, 20.93], [6.12, 9.97, 21.54], [4.6, 4.91, 7.57], [3.07, 7.47, 8.13], [4.61, 2.57, 8.46], [3.06, 5.62, 8.43], [3.07, 9.24, 8.54], [3.07, 1.11, 9.53], [3.07, 3.9, 9.58], [4.6, 8.97, 9.97], [4.61, 6.04, 9.94], [4.61, 4.37, 10.95], [4.6, 0.66, 10.9], [0.0, 7.47, 10.98], [4.6, 2.51, 11.58], [3.07, 5.01, 12.17], [3.07, 0.04, 12.16], [4.6, 7.52, 12.76], [3.07, 2.51, 13.33], [4.61, 5.66, 13.36], [4.61, 9.38, 13.36], [4.61, 1.07, 14.42], [4.61, 3.94, 14.42], [3.07, 8.96, 14.74], [3.07, 6.08, 14.74], [3.07, 4.37, 15.8], [3.07, 0.64, 15.8], [4.61, 7.52, 15.83], [6.14, 2.51, 16.4], [4.6, 5.08, 16.97], [4.6, 9.98, 16.96], [3.07, 7.51, 17.56], [4.61, 2.49, 18.2], [3.08, 5.7, 18.24], [3.07, 9.37, 18.2], [6.14, 1.02, 19.18], [-0.0, 3.97, 19.18], [4.57, 8.94, 19.55], [4.57, 6.12, 19.62], [4.56, 4.27, 20.66], [4.57, 0.63, 20.71], [6.14, 7.62, 20.6], [4.58, 2.44, 20.96], [3.04, 9.94, 21.56], [3.29, 1.99, 36.12], [6.34, 0.32, 35.55], [3.94, 0.32, 34.11], [1.73, 1.99, 33.9], [5.46, 1.99, 32.47], [2.38, 0.32, 31.88], [5.7, 0.33, 28.62], [2.66, 1.98, 28.06], [5.06, 2.08, 26.65], [1.08, 0.33, 26.41], [3.55, 0.34, 25.05], [0.54, 2.18, 24.47], [3.29, 5.34, 36.12], [6.34, 3.67, 35.55], [3.94, 3.66, 34.11], [1.73, 5.34, 33.9], [5.46, 5.33, 32.47], [2.38, 3.66, 31.88], [5.71, 3.64, 28.77], [2.72, 5.34, 28.23], [5.17, 5.34, 26.77], [1.12, 3.81, 26.57], [3.51, 3.81, 25.03], [0.09, 5.33, 22.61], [3.29, 8.68, 36.12], [6.34, 7.01, 35.55], [3.94, 7.01, 34.11], [1.73, 8.68, 33.9], [5.46, 8.67, 32.47], [2.38, 7.01, 31.88], [5.7, 7.04, 28.77], [2.66, 8.7, 28.06], [5.06, 8.6, 26.65], [1.12, 6.86, 26.57], [3.51, 6.87, 25.04], [0.55, 8.5, 24.48]], "largest_force_eV_per_A": 0.045}, "notes_on_the_results": {"warnings": ["WTe₂ has few states at its Fermi level, which its faces, strain or doping can therefore move, and it's calculated without spin–orbit coupling.", "The joined cell has rearranged, moving an atom of Te in WTe₂ by 1.8 Å, and another search could end elsewhere.", "The crystals have begun to react or mix, and the values include that. These atoms have lost at least half of their shortest bonds to their own crystal, and are bonded to the other: 1 Te of WTe₂ (from W to Ti)."]}, "run_times": ["structure search with the learned potential PET-MAD and D3 (120 atoms): 336 s on 16 vCPUs (Intel Xeon).", "r²SCAN+rVV10 relaxation of a slab in our DFT code, 7 runs (36 to 120 atoms): 41 to 1,404 s each on 16 vCPUs (AMD EPYC, Intel Xeon).", "r²SCAN+rVV10 single point of a slab in our DFT code, 3 runs (120 atoms): 413 to 780 s each on 60 vCPUs (Intel Xeon).", "r²SCAN+rVV10 single point of a slab in our DFT code, 4 runs (36 to 84 atoms): 133 to 399 s each on 16 vCPUs (Intel Xeon)."]}